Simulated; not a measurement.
{"formula": "PbSnBrCl3", "space_group": "Cmcm", "property": "one free layer's structure and bands, and the energy to peel it off the crystal", "method": {"name": "r²SCAN+rVV10, with HSE06 for the gap that is marked so", "program": "dft", "known_error": "In our tests its exfoliation energies lay within the wide scatter of measurements for three crystals and 35% under the one measurement for a fourth, the gaps of 11 monolayers were on average a fifth narrower than tunnelling spectra give on a substrate (which itself narrows them), and the ionisation energies of three dichalcogenides were within 0.15 eV of the usual values on a substrate, so that with the narrow gaps their affinities came out 0.4 to 0.6 eV too large, while wide-gap BN's ionisation energy was 1.5 eV too small. Those tests were all without HSE06."}, "notes": ["X lies along the layer's a, and Y along its b.", "The layer's other figures leave out spin–orbit coupling.", "The shortest contact between the crystal's layers is Br–Cl.", "The layer was relaxed with about 14 Å of vacuum between its images, keeping its symmetry, and wasn't tested for distortions or unstable vibrations. Its cell is converged to about 0.3% by its stress, with any steps made between relaxations in fixed cells.", "The space group and the ground state are the bulk crystal's, as are the sizes of the errors in the later notes, though their warnings about the method hold for the layer too.", "The remaining notes are on the crystal's structure and ground state.", "Without spin–orbit coupling, the gap in r²SCAN+rVV10 of a halide of Tl or Pb is typically about 10% too narrow."], "caution": "Some of these results are doubtful; see the notes after them.", "structure": {"free_layer": {"layer_group_in_its_standard_setting": "pmma", "cell": {"a": 4.234, "b": 11.317, "gamma": 90.0}, "columns": ["element", "x", "y", "height_Å"], "atoms": [["Pb", 0.0, 0.75, -2.624], ["Pb", 0.0, 0.25, 2.624], ["Sn", 0.5, 0.0, 0.0], ["Sn", 0.5, 0.5, 0.0], ["Br", 0.5, 0.75, -4.553], ["Br", 0.5, 0.25, 4.553], ["Cl", 0.0, 0.0014, -1.912], ["Cl", 0.0, 0.4986, -1.912], ["Cl", 0.5, 0.75, -0.303], ["Cl", 0.5, 0.25, 0.303], ["Cl", 0.0, 0.5014, 1.912], ["Cl", 0.0, 0.9986, 1.912]], "relaxed_in": "r²SCAN+rVV10"}, "bulk_crystal": {"cell": {"a": 4.231, "b": 17.057, "c": 11.527}, "sites": [["Pb", "4c", 0, 0.3535, 0.25], ["Sn", "4a", 0, 0, 0], ["Br", "4c", 0, 0.7404, 0.25], ["Cl", "4c", 0, 0.9897, 0.25], ["Cl", "8f", 0, 0.3888, 0.0032]], "relaxed_in": "r²SCAN+rVV10", "starting_structure": "a calculated one from the Alexandria database"}}, "values": {"exfoliation_energy_meV_per_Å2": 7.0, "exfoliation_energy_meV_per_atom": 29, "layer_band_gap_eV": 2.61, "layer_gap_is_direct": null, "layer_least_direct_gap_eV": 2.64, "layer_least_direct_gap_at": "X", "layer_band_gap_hse06_eV": 3.11, "layer_band_gap_with_spin_orbit_eV": 2.47, "layer_ionisation_energy_eV": 6.73, "layer_electron_affinity_eV": 4.13, "layer_magnetic_order": "none", "layer_thickness_between_outermost_nuclei_Å": 9.11, "layer_strain_when_freed_percent": {"least": -1.8, "greatest": 0.1}, "layer_spacing_in_the_crystal_Å": 8.53, "shortest_contact_between_layers_Å": 3.66}, "ground_state": {"method": "r²SCAN+rVV10", "program": "dft", "energy_above_hull_meV_per_atom": 132, "magnetic_order": "none"}, "notes_on_the_results": {"notes": ["The crystal's layers may have a better stacking, from which peeling would take more, but the search for it didn't settle.", "The layer's gap comes out indirect, with its valence top at a point 0.6 of the way from Γ to X and its conduction bottom at X, but by under 0.1 eV, too little for the method to settle.", "In HSE06, by the DFT code, at the same positions and without spin–orbit coupling, the layer's gap is 3.11 eV, direct or nearly so. The crystal's gap in HSE06 is 3.03 eV.", "In the DFT code's r²SCAN+rVV10, the layer's gap is 2.47 eV with spin–orbit coupling and 2.61 eV without."]}, "run_times": {"this_property": ["r²SCAN+rVV10 single point, 7 runs (12 atoms): from 15 s (48 k-points) to 33 s (8 k-points, cell with vacuum) on 4 vCPUs (Intel Xeon), summing to 2.8 min.", "r²SCAN+rVV10 single point, 7 runs (12 atoms, 48 k-points): 7 to 13 s each on 16 vCPUs (Intel Xeon), summing to 73 s.", "r²SCAN+rVV10 relaxation in a fixed cell, 4 runs (12 atoms, 12 k-points, cell with vacuum): from 10 s to 19 s (both of those: 5 steps) on 16 vCPUs, summing to 57 s.", "r²SCAN+rVV10 single point with band energies, 4 runs (12 atoms, cell with vacuum): from 10 s (10 k-points, bands at 16 k-points) to 26 s (10 k-points, bands at 49 k-points) on 16 vCPUs (Intel Xeon), summing to 70 s.", "r²SCAN+rVV10 single point with band energies, 2 runs (12 atoms, bands at 8 k-points, cell with vacuum): 51 s (10 k-points) and 54 s (12 k-points) on 4 vCPUs (Intel Xeon).", "HSE06 single point with band energies (12 atoms, 6 k-points, bands at 3 k-points, cell with vacuum): 34 s on 32 vCPUs (Intel Xeon).", "HSE06 single point with band energies (12 atoms, 24 k-points, bands at 1 k-point): 12 s on 16 vCPUs (Intel Xeon).", "r²SCAN+rVV10+SOC single point with band energies, 2 runs (12 atoms, 8 k-points, cell with vacuum): 21 s (bands at 13 k-points) and 58 s (with a search for the band edges over many further k-points) on 16 vCPUs (Intel Xeon).", "Together these used 1.9 vCPU-hours."]}}